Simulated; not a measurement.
{"formula": "CdSnO3", "space_group": "R-3", "property": "surface energy and band edges", "of": {"face": "(0 0 0 1)", "termination": "Cd, with 3 O at 0.87 Å beneath it as cut"}, "method": {"name": "r²SCAN on a slab, with HSE06 for the band edges that are marked so", "program": "dft", "known_error": "In our tests on ten faces, ionisation energies were on average 0.4 eV off in HSE06 and 0.8 in r²SCAN, and up to 1.1 and 1.7 too low (MgO), and seven faces' affinities 0.3 and 0.4 eV off on average, and up to 0.9 and 1.2; the surface energy is untested."}, "notes": ["The cut breaks 23.1 Cd–O (2.46 Å) bonds per nm², for the two new faces together.", "The slab is bare and stoichiometric. A learned potential (PET-OMat) chose its cut and starting positions, from which r²SCAN relaxed it, with its middle held. A reconstruction may have been missed.", "The values leave out spin–orbit coupling.", "The remaining notes are on the crystal's structure and ground state.", "The gap of an oxide of Zn, Cd, In or tetravalent Sn in r²SCAN is often half the real one."], "structure": {"cell": {"a": 5.476, "c": 15.021}, "sites": [["Cd", "6c", 0, 0, 0.1343], ["Sn", "6c", 0, 0, 0.3458], ["O", "18f", 0.0202, 0.3847, 0.9235]], "relaxed_in": "r²SCAN", "starting_structure": "a calculated one from the Materials Project", "slab": {"atoms": 40, "thickness_A": 20.0, "surface_cell": {"a": 5.48, "b": 5.48, "gamma": 120.0}}}, "values": {"surface_energy_J_per_m2": 0.7, "ionisation_energy_eV": 6.41, "electron_affinity_eV": 4.61, "ionisation_energy_hse06_eV": 7.11, "electron_affinity_hse06_eV": 4.32, "gap_at_face_eV": 1.8, "tensile_surface_stress_averaged_over_directions_N_per_m": -1.2, "outer_atoms_move_out_from_slab_middle_A": {"Cd": -0.49}}, "ground_state": {"method": "r²SCAN", "program": "dft", "energy_above_hull_meV_per_atom": 1, "magnetic_order": "none"}, "run_times": {"this_property": ["The learned potential PET-OMat, first guess at the structure, which DFT may not use (10 atoms): 12 s on 4 vCPUs (AMD EPYC).", "The learned potential PET-OMat, screening and relaxations of candidate slabs, 3 runs (at most 128 atoms): from 42 s (1 face) to 5.6 min (14 faces) on 16 vCPUs (AMD EPYC), summing to 7.2 min.", "r²SCAN relaxation in a fixed cell (30 atoms, 9 k-points, cell with vacuum, 3 steps): 11 s on 4 vCPUs (Intel Xeon 6975P-C).", "r²SCAN single point, 4 runs: from 5 s (10 atoms, 80 k-points) to 35 s (30 atoms, 16 k-points, cell with vacuum) on 4 vCPUs, summing to 74 s.", "r²SCAN relaxation in a fixed cell, 5 runs (cell with vacuum): from 13 s (30 atoms, 9 k-points, 5 steps) to 29 s (60 atoms, 6 k-points, 5 steps) on 16 vCPUs (Intel Xeon), summing to 1.8 min.", "r²SCAN single point, 3 runs (cell with vacuum): from 26 s (40 atoms, 16 k-points) to 46 s (30 atoms, 9 k-points) on 4 vCPUs (Intel Xeon), summing to 1.7 min.", "r²SCAN single point, 5 runs (cell with vacuum): from 14 s (40 atoms, 6 k-points) to 41 s (60 atoms, 12 k-points) on 16 vCPUs, summing to 1.9 min.", "r²SCAN single point with band energies, 3 runs (cell with vacuum): from 19 s (40 atoms, 16 k-points, bands at 14 k-points) to 76 s (60 atoms, 12 k-points, bands at 29 k-points) on 16 vCPUs (Intel Xeon), summing to 2.3 min.", "r²SCAN single point with band energies, 2 runs (10 atoms, bands at 1 k-point): 6 s (81 k-points) and 6 s (4×4×4 k-mesh) on 4 vCPUs (Intel Xeon).", "HSE06 single point with band energies (10 atoms, 81 k-points, bands at 2 k-points): 20 s on 16 vCPUs (Intel Xeon).", "HSE06 single point, 3 runs (cell with vacuum): from 38 s (30 atoms, 9 k-points) to 57 s (40 atoms, 6 k-points) on 16 vCPUs (Intel Xeon), summing to 2.4 min.", "Together these used 4.5 vCPU-hours.", "These runs were for 3 cuts of its faces together."]}}